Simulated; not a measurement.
{"formula": "Cs2CuNbSe4", "space_group": "Fddd", "property": "relaxed structure and ground state", "method": {"name": "AM05", "program": "VASP 6.6.1", "in_general": "The crystal is relaxed with density functional theory in VASP, a plane-wave PAW code, using AM05, a GGA functional, with spin. DFT starts from a learned potential's guess (PET-MAD or PET-OMat) where that lies near the starting structure, and from the starting structure too where the guess goes far. A few collinear magnetic orders are tried wherever a moment survives, and the relaxation keeps the starting symmetry unless such an order lowers it. All this is at 0 K, for perfectly ordered crystals, without zero-point energy, spin–orbit coupling, a Hubbard U or long-range dispersion forces. VASP gives the energies, forces and stresses, and our own optimiser moves the atoms and the cell, with the stress corrected for the finite cutoff."}, "structure": {"origin_choice": 2, "cell": {"a": 5.739, "b": 14.816, "c": 25.854}, "sites": [["Cs", "16g", 0.125, 0.125, 0.4472], ["Cu", "8a", 0.125, 0.125, 0.125], ["Nb", "8b", 0.125, 0.125, 0.625], ["Se", "32h", 0.1223, 0.2818, 0.928]], "relaxed_in": "AM05", "starting_structure": "a measured one from the Crystallography Open Database", "before_relaxation": {"space_group": "Fddd", "origin_choice": 2, "cell": {"a": 5.804, "b": 14.486, "c": 25.418}, "sites": [["Cs", "16g", 0.125, 0.125, 0.4469], ["Cu", "8a", 0.125, 0.125, 0.125], ["Nb", "8b", 0.125, 0.125, 0.625], ["Se", "32h", 0.1181, 0.2796, 0.9292]]}}, "values": {"volume_Å3_per_atom": 34.35, "density_g_per_cm3": 4.46, "formation_energy_eV_per_atom": -0.965, "band_gap_eV": 1.68, "least_direct_gap_eV": 2.04, "magnetic_order": "none"}, "measured": ["Measured at 293 K: a = 5.804 Å, b = 14.486 Å and c = 25.418 Å (Rumpf et al., European Journal of Solid State and Inorganic Chemistry 34, 1187, 1997; COD 4030903). The relaxed volume is 2.9% larger. In the measured cell, the relaxed fractional coordinates put every atom within 0.05 Å of its measured place."], "notes_on_the_results": {"notes": ["Relaxed Cs₂CuNbSe₄: space group Fddd, 16 atoms in the primitive cell, 34.35 Å³ per atom, 4.46 g/cm³", "Neighbours: Cs has 8 Se at 3.71 to 3.99 Å. Cu has 4 Se at 2.43 Å and 2 Nb at 2.87 Å [CuSe₄ tetrahedron]. Nb has 4 Se at 2.41 Å and 2 Cu at 2.87 Å [NbSe₄ tetrahedron]. Se has 1 Nb at 2.41 Å, 1 Cu at 2.43 Å (Nb–Se–Cu 73°) and 4 Cs at 3.71 to 3.99 Å.", "Formation energy: −0.965 eV per atom, from bcc Cs (space group Im-3m), fcc Cu (space group Fm-3m), bcc Nb (space group Im-3m) and trigonal Se (space group P3_121).", "Magnetism: no moments survive from a start with parallel spins.", "Band gap (AM05): 1.68 eV, indirect, from a point near k = (0.53, 0.17, 0.83) to Γ. The least direct gap is 2.04 eV, at a point near k = (0.47, 0.02, 0.01). Here k is in the reciprocal axes of the conventional cell."]}, "run_times": {"this_calculation": ["VASP, AM05 single point, 2 runs (16 atoms): 2.8 min (15 k-points, spin-polarised, light settings) and 3.2 min (40 k-points) on 32 vCPUs (Intel Xeon).", "The learned potential PET-OMat, finite-difference Hessian to precondition DFT's relaxation (16 atoms): 9 s on 4 vCPUs (AMD EPYC).", "VASP, AM05 relaxation (16 atoms, 15 k-points, 3 steps): 4.1 min on 32 vCPUs (Intel Xeon).", "VASP, AM05 single point with band energies (16 atoms, 20 k-points, bands at 116 k-points): 4.8 min on 32 vCPUs (Intel Xeon).", "Together these used 8.0 vCPU-hours."]}}